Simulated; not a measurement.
{"formula": "CuScS2", "space_group": "P3m1", "property": "point defect", "of": {"defect": "Mg on Cu's site"}, "method": {"name": "r²SCAN supercell at one k-point, searched from several starting structures in PBEsol, corrected for its size, and set against HSE06's band edges", "program": "VASP 6.6.1, with our DFT code for the band edges and the permittivity, and pydefect 0.10.1 for the correction", "known_error": "Twenty donors' levels were 0.15 eV from measured ones on average, but the seven deeper than 0.1 eV were 0.4 off and the worst 1.4; formation energies were 0.5 eV off for Schottky and Frenkel pairs, nearly all in halides, and a like calculation of neutral oxygen vacancies was 0.8 eV off."}, "notes": ["Charges from +1 to −1 were calculated, in a supercell of 48 atoms whose images lie 9.6 Å apart. There, at one mean-value k-point, away from Γ, VASP relaxed eight defect structures with PBEsol, and then, with r²SCAN, the best at each charge that the defect held. A relaxation stops, often at its first step in the second functional, once it is predicted to gain under 4 meV more in the first or 8 meV in the second, and that gain is counted. One that runs out of steps may have up to 50 meV left. The size correction (after Kumagai and Oba) uses a static permittivity of 12 to 21 by axis.", "Only the nearest neighbours are listed, so longer bonds may be left out.", "The remaining notes are on the crystal's structure and ground state.", "r²SCAN puts Cu's and Ag's filled d levels too high, so such a compound's gap is typically 0.6 to 1.1 eV too narrow, and can close."], "caution": "Some of these results are doubtful; see the notes after them.", "values": {"host_band_gap_eV": 1.89, "stable_charges": [1, 0], "transition_levels": [{"charges": "+1/0", "above_valence_band_eV": 1.86, "below_conduction_band_eV": 0.03, "kind": "shallow donor"}], "formation_energy_with_fermi_level_at_valence_band_top_eV": {"+1": 0.0, "0": 1.86}, "formation_energy_with_fermi_level_in_mid_gap_eV": 0.95, "growth_for_these_energies": {"favours_the_defect": "most", "chemical_potentials_from_elements_at_0_K_eV": {"Mg": -2.49, "Cu": 0.0}, "in_equilibrium_with": ["elemental Cu", "solid MgSc₂S₄ from the Materials Project"]}}, "structure": {"cell": {"a": 3.735, "c": 5.997}, "sites": [["Cu", "1a", 0, 0, 0], ["Sc", "1b", "1/3", "2/3", 0.3989], ["S", "1a", 0, 0, 0.6232], ["S", "1c", "2/3", "1/3", 0.1401]], "relaxed_in": "r²SCAN", "starting_structure": "a measured one from the Crystallography Open Database"}, "ground_state": {"method": "r²SCAN", "program": "our DFT code", "energy_above_hull_meV_per_atom": 0, "magnetic_order": "none"}, "notes_on_the_results": {"notes": ["Aligned by the mean electrostatic potential, HSE06's valence-band top lies 0.55 eV below r²SCAN's, and its conduction-band bottom 0.23 eV above r²SCAN's, whose gap is 1.11 eV with the supercell's settings. Unless it is said below, a deep level stays put while those edges move, so its depth changes by that edge's shift.", "The level (+1/0) is shallow: no deeper state of its electron was found by a search that began in PBEsol, and a hydrogen-like model with a calculated band mass of 0.79 free-electron masses binds it by roughly 0.035 eV.", "At a charge of +1, it has 4 S at 2.29 to 2.40 Å, where Cu had 4 S at 2.26 to 2.31 Å.", "At a charge of −1 the extra electrons spread widely from each of the search's usual starting structures that settled in PBEsol, whose conduction band lies too low. So four distorted starting structures were relaxed again at a k-point where that band lies 0.12 eV higher. None gave a settled structure with those electrons localised in the gap. A DX centre isn't ruled out."]}, "run_times": {"this_property": ["Our DFT code, r²SCAN single point (4 atoms, 144 k-points): 5 s on 4 vCPUs (AMD EPYC).", "Our DFT code, HSE06 single point with band energies (4 atoms, 243 k-points, bands at 2 k-points): 26 s on 16 vCPUs (AMD EPYC).", "Our DFT code, r²SCAN single point with band energies (4 atoms, 288 k-points, bands at 4 k-points): 6 s on 4 vCPUs (AMD EPYC).", "Our DFT code, r²SCAN DFPT Γ-point phonons, permittivity and Born charges with their ground state (4 atoms, 243 k-points, further k-points of its own for the field's response): 38 s on 4 vCPUs (AMD EPYC).", "pydefect, finite-size charge corrections, 7 runs: 2 to 3 s each on 4 vCPUs (AMD EPYC), summing to 19 s.", "Its runs, timed or not, include those on the perfect crystal, and any on an element, but not those behind its hull of competing phases."]}}